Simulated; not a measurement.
{"formula": "Ti2RhPt", "space_group": "C2/m", "property": "electric field gradients and quadrupole couplings", "method": {"name": "r²SCAN", "program": "dft", "known_error": "These runs use the DFT code's usual PAW data, as the ground state did."}, "notes": ["The gradients are for atoms at rest. Vzz is the tensor's principal value of largest size. A coupling is the size of eQVzz/h, for the isotope's tabulated quadrupole moment Q (Stone, IAEA, INDC(NDS)-0833, 2021).", "Spin–orbit coupling is left out, which can move the gradients at and beside Pt. In our tests it moved some heavy elements' by next to nothing, and Bi's in Bi₂Se₃ by over half.", "We haven't compared a gradient at Pt with measurement, so the known error doesn't cover it.", "The gradients are those of the magnetic state, whose order, uneven filling of the orbitals or slight distortion can give a site a gradient or an asymmetry that the structure's symmetry forbids. Where it makes a site's atoms differ, the largest is given. An NQR line leaves out the hyperfine field of that order, which would split it.", "The remaining notes are on the crystal's structure and ground state.", "r²SCAN can give a metal moments that are too large, or that the real one lacks, and can choose the wrong order."], "caution": "Some of these results are doubtful; see the notes after them.", "values": {"sites": {"Ti": {"Vzz_1e21_V_per_m2": 0.4, "asymmetry": 0.84, "isotope": "49Ti", "quadrupole_coupling_size_MHz": 2.41, "highest_NQR_line_MHz": 0.478}, "Rh": {"Vzz_1e21_V_per_m2": 3.2, "asymmetry": 0.13}, "Pt": {"Vzz_1e21_V_per_m2": -3.2, "asymmetry": 0.77, "Vzz_axis": "along b (towards a neighbouring Rh)"}}}, "structure": {"cell": {"a": 9.328, "b": 5.718, "c": 4.663, "beta": 104.27}, "sites": [["Ti", "8j", 0.1251, 0.2483, 0.2514], ["Rh", "4i", 0.1245, 0, 0.7532], ["Pt", "4i", 0.3748, 0, 0.2495]], "relaxed_in": "r²SCAN", "starting_structure": "a calculated one from the Alexandria database"}, "ground_state": {"method": "r²SCAN", "program": "dft", "energy_above_hull_meV_per_atom": 25, "magnetic_order": "antiferromagnetic"}, "notes_on_the_results": {"notes": ["At Pt, a coarser mesh of k-points changes the gradient by 8%.", "By Löwdin's projections in the DFT code, Pt's d orbitals hold 8.89 electrons, and dxy + dx²−y² − (dxz + dyz)/2 − dz² is +0.01, with z along the axis of Vzz. These counts move charge from anions to cations, so they compare only between sites with like neighbours, and to about 0.03 electron. A positive imbalance makes Vzz more positive, but uneven p orbitals, which aren't counted, often outweigh it.", "The gradient at Pt is what is left of large parts that cancel.", "At Ti and Rh, a coarser mesh of k-points may change the gradient by up to a quarter, or by 0.04 × 10²¹ V/m² where it is small.", "Where the asymmetry is near 1, Vzz's sign and axis say little."]}, "run_times": {"this_property": ["r²SCAN single point with electric field gradients (16 atoms, 847 k-points, spin-polarised): 2.9 min on 16 vCPUs (Intel Xeon).", "r²SCAN single point with electric field gradients on a coarser k-mesh as a check (16 atoms, 420 k-points, spin-polarised): 1.8 min on 16 vCPUs (Intel Xeon).", "r²SCAN single point (16 atoms, 500 k-points, spin-polarised): 63 s on 16 vCPUs (AMD EPYC).", "Together these used 92 vCPU-minutes."]}}